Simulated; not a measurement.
{"formula": "NiPd3As2", "space_group": "Ibam", "property": "relaxed structure and formation energy", "method": {"name": "r²SCAN", "program": "dft", "known_error": "On compounds other than oxides and halides in our tests, it missed measured formation enthalpies by 0.06 eV per atom and volumes by 1.6% on average. Its competing phases and elements may have used any of our builds. Put on one zero, their energies agreed within 0.13 meV per atom in nine of ten, but about one magnetic run in fifty ended in another state."}, "notes": ["A learned potential took the relaxation's first steps, and DFT finished it. No distortion of lower symmetry was looked for, except any that an order of spins or orbitals brings, so the crystal may be unstable against one.", "The hull is built from a list of measured and predicted phases of these elements, in the same method. Most of those were relaxed by a learned potential and then loosely by DFT, which in a few left the potential's cell as it was.", "In our tests the cohesive energies of 22 transition metals missed by 0.4 eV per atom on average, and a compound carries its elements' errors in proportion.", "The states at the Fermi level are averaged over about 0.1 eV.", "A label such as Pd1 counts that element's sites, in the structure's order.", "Our list of phases has no other structure of this formula, so none was compared."], "values": {"formation_energy_eV_per_atom": -0.304, "energy_above_hull_meV_per_atom": 61, "cohesive_energy_eV_per_atom": 4.09, "band_gap_eV": 0.0, "states_at_fermi_level_per_eV_per_atom": 0.65, "unenhanced_sommerfeld_coefficient_mJ_per_K2_per_mol_of_atoms": 1.53, "density_g_per_cm3": 9.54, "volume_Å3_per_atom": 15.31, "magnetic_order": "none", "dimensions_of_bonding": 3, "is_polar": false, "nearest_neighbours_Å": {"Ni–As": 2.37, "Pd–As": 2.43}, "neighbours": {"Ni": "4 As at 2.37 Å, 2 Ni at 2.62 Å and 6 Pd (4 at 2.81 and 2 at 2.90 Å) [NiAs₄ tetrahedron, angles 103 to 113°]", "Pd1": "4 As at 2.54 Å, 6 Pd (2 at 2.62 and 4 at 3.01 Å) and 2 Ni at 2.90 Å [PdAs₄ tetrahedron, angles 102 to 118°]", "Pd2": "5 As (4 at 2.43 to 2.70 and 1 at 3.31 Å), 2 Ni at 2.81 Å and 4 Pd (2 at 3.01 and 2 at 3.17 Å) [1 more As at 3.63 Å]", "As": "2 Ni at 2.37 Å and 7 Pd (6 at 2.43 to 2.70 and 1 at 3.31 Å)"}, "lowest_mixture_of_other_formulas": [{"formula": "NiPd2As2", "space_group": "Ibam", "share_of_atoms": 0.417, "formation_energy_eV_per_atom": -0.381, "structure_is_by_analogy": true}, {"formula": "Pd3As", "space_group": "I-4", "share_of_atoms": 0.333, "formation_energy_eV_per_atom": -0.368, "structure_is_from": "the Materials Project"}, {"formula": "NiPdAs", "space_group": "Pnma", "share_of_atoms": 0.25, "formation_energy_eV_per_atom": -0.336, "structure_is_by_analogy": true}], "energy_above_that_mixture_meV_per_atom": 61}, "structure": {"cell": {"a": 5.807, "b": 12.078, "c": 5.24}, "sites": [["Ni", "4a", 0, 0, 0.25], ["Pd", "4b", 0.5, 0, 0.25], ["Pd", "8j", 0.2164, 0.178, 0], ["As", "8j", 0.2252, 0.8772, 0]], "relaxed_in": "r²SCAN", "before_relaxation": {"source": "a calculated one from the Alexandria database", "space_group": "Ibam", "cell": {"a": 5.42, "b": 12.708, "c": 5.415}, "sites": [["Ni", "4a", 0, 0, 0.25], ["Pd", "4b", 0.5, 0, 0.25], ["Pd", "8j", 0.2432, 0.1824, 0], ["As", "8j", 0.2242, 0.8745, 0]]}}, "notes_on_the_results": {"notes": ["Through its 4 As, Ni shares edges with 2 Ni and 6 Pd, and corners with 16 Pd. Through its 4 As, Pd1 shares edges with 2 Ni and 6 Pd, and corners with 4 Ni and 12 Pd (Pd–As–Pd 119 to 139°). Through its 5 As, Pd2 shares edges with 2 Ni and 10 Pd, and corners with 6 Ni and 10 Pd (Pd–As–Pd 119 to 154°).", "The formation energy is relative to ferromagnetic fcc Ni, fcc Pd (ferromagnetic in r²SCAN, unlike the real metal; the moments lower that metal by about 10 meV per Pd atom) and black As (not its usual form).", "No lower state came from starting with parallel or opposed spins."]}, "run_times": {"relaxation_and_ground_state": ["The learned potential PET-OMat, first guess at the structure, which DFT may not use (12 atoms): 11 s on 4 vCPUs (AMD EPYC).", "r²SCAN single point, 9 runs (12 atoms): from 15 s (200 k-points, light settings) to 87 s (200 k-points, spin-polarised, light settings) on 4 vCPUs (Intel Xeon), summing to 6.3 min.", "r²SCAN single point, 4 runs (24 atoms, spin-polarised, light settings): from 17 s (100 k-points) to 45 s (128 k-points) on 16 vCPUs (AMD EPYC), summing to 2.0 min.", "r²SCAN relaxation, 2 runs (12 atoms): 10 s (240 k-points, 4 steps) and 13 s (200 k-points, 11 steps) on 16 vCPUs (AMD EPYC).", "r²SCAN single point with band energies (12 atoms, 256 k-points, bands at 207 k-points): 43 s on 16 vCPUs (Intel Xeon).", "Together these used 75 vCPU-minutes."]}}